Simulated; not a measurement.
{"material": "monolayer PtSe₂ on PtTe", "family": "contacts to monolayer semiconductors", "design": {"channel": "PtSe2", "contact": "PtTe", "face": null}, "system": "monolayer PtSe₂ on PtTe", "channel": "PtSe₂", "contact": "PtTe", "contact_structure": "rhombohedral", "contact_face": "(0001)", "method": "One unstrained sheet on a slab of the contact, relaxed in r²SCAN+rVV10 by our DFT code, with 0.1 eV of Gaussian smearing, from a structure that the learned potential PET-MAD had chosen and relaxed. The free sheet's HSE06 band edges, with spin–orbit shifts from r²SCAN in VASP, are placed by the electrostatic potential at the sheet's innermost atoms. The values are the cells' weighted mean.", "check_against_measurements": {"summary": "Against published spectra of 18 monolayers on clean conductors (such as those of Bruix et al.), hole barriers were 0.20 eV off (root mean square, and 0.64 at worst), and the change from one channel to another 0.13 eV off, while three monolayer transistors' electron barriers (Xing et al. and Liu et al.) were 0.16 to 0.63 eV under the calculated ones. The change from one contact to another is much less sure: in those spectra it was 0.23 eV off, no better than predicting no change (0.20), and in devices, mostly of thicker flakes that were calculated as one sheet, it was 0.34 eV off against 0.42, a gain that rests on one laboratory's series, with only 5 of 14 large calculated changes measured at half their size or more. One more measured contact gave no result, as its relaxation didn't settle. A later comparison, with one spectrum each of MoSSe, WSSe, PtTe₂, phosphorene, arsenene and PbI₂ (such as that of Sakano et al.), was worse: their hole barriers were 0.38 eV off (0.73 for phosphorene), and a change of channel 0.41 eV, against 0.73 for predicting none. Beyond those, only the dichalcogenides of Mo and W, PtSe₂, InSe and GaSe were compared. The other properties, the metallic compounds and most of the other contacts weren't.", "properties": {"electron barrier": {"bar": "missed, with an error of 0.23 eV in a change of contact in spectra, against 0.20 for predicting no change, though it met the bar in devices and, over all the spectra, for a change of channel", "least_change_taken_as_resolved": "0.45 eV"}, "hole barrier": {"bar": "missed, with an error of 0.23 eV in a change of contact in spectra, against 0.20 for predicting no change, though it met the bar in devices and, over all the spectra, for a change of channel", "least_change_taken_as_resolved": "0.45 eV"}}, "failed": {"a barrier's change between two contacts, against spectra": "an error in a change of 0.23 eV, against a bar of 0.40 and 0.20 for predicting no change, though it beat that against devices"}}, "limits": "This is an ideal, clean and static contact to an undoped sheet, unlike a metal that is evaporated straight onto one. The free sheet's edges are moved rigidly, which leaves out the contact's screening of the gap and the mixing of their states. Barriers read from transistors can be far lower. Only pure Fe, Co and Ni have spin, and no charge density wave is looked for. The sheet can shift one thin slab's work function by up to about 0.3 eV.", "definitions": "The electron barrier is the sheet's conduction edge less the Fermi level, and the hole barrier the Fermi level less its valence edge. The spacing is between the two facing planes of atoms. The work of separation parts the two without letting either relax.", "free_sheet": {"structure": "1T", "lattice_A": [3.684, 3.684], "ionisation_energy_eV": 5.874, "electron_affinity_eV": 4.133}, "values": {"electron_barrier_eV": 0.885, "hole_barrier_eV": 0.856, "work_function_of_slab_underside_eV": 4.779, "vacuum_level_change_on_adding_sheet_eV": 0.226, "rigid_work_of_separation_J_per_m2": 0.346, "spacing_between_outer_planes_A": 3.279}, "cells": [{"contact_thickness": "2 layers", "contact_strains": [-0.032, -0.032], "area_A2": 152.83, "weight": 0.297, "values": {"electron_barrier_eV": 0.831, "hole_barrier_eV": 0.91, "work_function_of_slab_underside_eV": 4.685, "vacuum_level_change_on_adding_sheet_eV": 0.267, "rigid_work_of_separation_J_per_m2": 0.353, "spacing_between_outer_planes_A": 3.306}, "largest_force_eV_per_A": 0.004, "structure_from_learned_potential": {"cell_A": [[-3.684, 12.763, 0.0], [-9.211, -9.572, 0.0], [0.0, 0.0, 31.394]], "symbols": ["Pt", "Se", "Se", "Pt", "Se", "Se", "Pt", "Se", "Se", "Pt", "Se", "Se", "Pt", "Se", "Se", "Pt", "Se", "Se", "Pt", "Se", "Se", "Pt", "Se", "Se", "Pt", "Se", "Se", "Pt", "Se", "Se", "Pt", "Se", "Se", "Pt", "Se", "Se", "Pt", "Se", "Se", "Te", "Te", "Te", "Te", "Te", "Te", "Te", "Te", "Te", "Te", "Te", "Te", "Pt", "Pt", "Pt", "Pt", "Pt", "Pt", "Pt", "Pt", "Pt", "Pt", "Pt", "Pt", "Pt", "Pt", "Pt", "Pt", "Pt", "Pt", "Pt", "Pt", "Pt", "Pt", "Pt", "Pt", "Te", "Te", "Te", "Te", "Te", "Te", "Te", "Te", "Te", "Te", "Te", "Te", "Te", "Te", "Te", "Te", "Te", "Te", "Te", "Te", "Te", "Te", "Te", "Te", "Pt", "Pt", "Pt", "Pt", "Pt", "Pt", "Pt", "Pt", "Pt", "Pt", "Pt", "Pt", "Pt", "Pt", "Pt", "Pt", "Pt", "Pt", "Pt", "Pt", "Pt", "Pt", "Pt", "Pt", "Te", "Te", "Te", "Te", "Te", "Te", "Te", "Te", "Te", "Te", "Te", "Te"], "positions_A": [[-10.398, 4.011, 22.997], [-10.397, 6.141, 24.343], [-8.531, 5.087, 21.707], [-12.244, 7.18, 22.997], [-12.272, 9.304, 24.339], [-10.413, 8.262, 21.662], [-14.105, 10.366, 22.981], [-14.135, 12.495, 24.311], [-12.275, 11.46, 21.675], [-8.559, 7.213, 23.003], [-8.575, 9.343, 24.333], [-6.718, 8.254, 21.654], [-10.434, 10.385, 23.005], [-10.45, 12.495, 24.368], [-8.614, 11.458, 21.686], [-12.274, 13.578, 23.02], [-12.272, 15.707, 24.367], [-10.422, 14.657, 21.751], [-6.735, 10.388, 22.968], [-6.712, 12.49, 24.335], [-4.904, 11.444, 21.622], [-8.585, 13.565, 23.051], [-8.558, 15.692, 24.394], [-6.754, 14.608, 21.716], [-10.402, 16.776, 23.064], [-10.4, 18.936, 24.357], [-8.547, 17.795, 21.725], [-3.045, 10.38, 22.939], [-3.031, 12.49, 24.302], [-1.188, 11.477, 21.656], [-4.876, 13.555, 22.983], [-4.851, 15.667, 24.348], [-3.032, 14.634, 21.658], [-6.714, 16.739, 23.038], [-6.723, 18.889, 24.338], [-4.884, 17.788, 21.676], [-8.558, 19.957, 22.984], [-8.566, 22.097, 24.289], [-6.717, 20.998, 21.628], [0.028, 0.002, 18.409], [-1.868, 6.407, 18.42], [-2.745, 2.711, 18.385], [-3.632, -1.033, 18.4], [-4.624, -4.782, 18.433], [-4.624, 9.06, 18.406], [-5.576, 5.34, 18.376], [-6.42, 1.579, 18.355], [-7.337, -2.138, 18.437], [-8.292, -5.838, 18.459], [-9.229, 4.211, 18.4], [-10.125, 0.487, 18.402], [-10.741, 2.611, 17.04], [-8.911, -3.716, 17.104], [-0.587, 2.138, 17.072], [-1.504, -1.577, 17.028], [-6.172, 7.477, 17.048], [-2.484, 8.509, 17.038], [-3.404, 4.824, 17.052], [-4.252, 1.084, 17.038], [-5.189, -2.641, 17.081], [-6.152, -6.394, 17.097], [-7.078, 3.709, 17.038], [-7.971, -0.034, 17.056], [-2.11, 0.556, 15.502], [-4.027, 6.934, 15.501], [-4.913, 3.206, 15.508], [-5.804, -0.524, 15.527], [-6.75, -4.247, 15.576], [-3.063, -3.162, 15.506], [-7.697, 5.854, 15.53], [-8.59, 2.092, 15.506], [-9.526, -1.608, 15.531], [-1.232, 4.273, 15.551], [-7.662, -7.993, 15.536], [-12.276, 1.053, 15.478], [0.027, 0.006, 14.15], [-1.86, 6.382, 14.183], [-2.752, 2.685, 14.172], [-3.663, -1.033, 14.161], [-4.617, -4.772, 14.196], [-4.619, 9.051, 14.135], [-5.554, 5.326, 14.162], [-6.431, 1.591, 14.162], [-7.357, -2.129, 14.207], [-8.282, -5.844, 14.222], [-9.204, 4.236, 14.178], [-10.12, 0.505, 14.151], [-10.746, 2.659, 11.244], [-8.904, -3.723, 11.244], [-0.614, 2.127, 11.244], [-1.535, -1.595, 11.244], [-6.141, 7.445, 11.244], [-2.456, 8.509, 11.244], [-3.377, 4.786, 11.244], [-4.298, 1.064, 11.244], [-5.22, -2.659, 11.244], [-6.141, -6.382, 11.244], [-7.062, 3.723, 11.244], [-7.983, 0.0, 11.244], [-8.597, 2.127, 9.888], [-6.755, -4.254, 9.888], [-11.36, 4.786, 9.888], [-3.07, 10.636, 9.888], [-3.992, 6.913, 9.888], [-9.518, -1.595, 9.888], [-1.228, 4.254, 9.888], [-2.149, 0.532, 9.888], [-3.07, -3.191, 9.888], [-7.676, 5.85, 9.888], [-4.913, 3.191, 9.888], [-5.834, -0.532, 9.888], [0.0, 0.0, 8.348], [-1.842, 6.382, 8.348], [-2.763, 2.659, 8.348], [-3.684, -1.064, 8.348], [-4.606, -4.786, 8.348], [-4.606, 9.041, 8.348], [-5.527, 5.318, 8.348], [-6.448, 1.595, 8.348], [-7.369, -2.127, 8.348], [-8.29, -5.85, 8.348], [-9.211, 4.254, 8.348], [-10.132, 0.532, 8.348], [-10.746, 2.659, 7.0], [-8.904, -3.723, 7.0], [-0.614, 2.127, 7.0], [-1.535, -1.595, 7.0], [-6.141, 7.445, 7.0], [-2.456, 8.509, 7.0], [-3.377, 4.786, 7.0], [-4.298, 1.064, 7.0], [-5.22, -2.659, 7.0], [-6.141, -6.382, 7.0], [-7.062, 3.723, 7.0], [-7.983, 0.0, 7.0]]}, "structure_after_dft": {"cell_A": [[-3.684, 12.763, 0.0], [-9.211, -9.572, 0.0], [0.0, 0.0, 31.394]], "symbols": ["Pt", "Se", "Se", "Pt", "Se", "Se", "Pt", "Se", "Se", "Pt", "Se", "Se", "Pt", "Se", "Se", "Pt", "Se", "Se", "Pt", "Se", "Se", "Pt", "Se", "Se", "Pt", "Se", "Se", "Pt", "Se", "Se", "Pt", "Se", "Se", "Pt", "Se", "Se", "Pt", "Se", "Se", "Te", "Te", "Te", "Te", "Te", "Te", "Te", "Te", "Te", "Te", "Te", "Te", "Pt", "Pt", "Pt", "Pt", "Pt", "Pt", "Pt", "Pt", "Pt", "Pt", "Pt", "Pt", "Pt", "Pt", "Pt", "Pt", "Pt", "Pt", "Pt", "Pt", "Pt", "Pt", "Pt", "Pt", "Te", "Te", "Te", "Te", "Te", "Te", "Te", "Te", "Te", "Te", "Te", "Te", "Te", "Te", "Te", "Te", "Te", "Te", "Te", "Te", "Te", "Te", "Te", "Te", "Pt", "Pt", "Pt", "Pt", "Pt", "Pt", "Pt", "Pt", "Pt", "Pt", "Pt", "Pt", "Pt", "Pt", "Pt", "Pt", "Pt", "Pt", "Pt", "Pt", "Pt", "Pt", "Pt", "Pt", "Te", "Te", "Te", "Te", "Te", "Te", "Te", "Te", "Te", "Te", "Te", "Te"], "positions_A": [[-10.403, 4.01, 22.951], [-10.399, 6.14, 24.288], [-8.54, 5.084, 21.654], [-12.248, 7.181, 22.954], [-12.271, 9.304, 24.286], [-10.416, 8.261, 21.619], [-14.107, 10.367, 22.941], [-14.129, 12.496, 24.26], [-12.274, 11.452, 21.628], [-8.564, 7.21, 22.957], [-8.579, 9.339, 24.278], [-6.724, 8.254, 21.61], [-10.435, 10.383, 22.959], [-10.448, 12.498, 24.306], [-8.61, 11.455, 21.636], [-12.275, 13.576, 22.969], [-12.268, 15.707, 24.305], [-10.422, 14.652, 21.69], [-6.736, 10.386, 22.927], [-6.72, 12.494, 24.277], [-4.9, 11.444, 21.585], [-8.585, 13.564, 22.993], [-8.564, 15.691, 24.328], [-6.748, 14.613, 21.662], [-10.406, 16.773, 23.005], [-10.404, 18.927, 24.298], [-8.553, 17.801, 21.672], [-3.047, 10.38, 22.906], [-3.033, 12.496, 24.251], [-1.191, 11.469, 21.613], [-4.879, 13.557, 22.94], [-4.858, 15.67, 24.292], [-3.032, 14.635, 21.613], [-6.718, 16.741, 22.986], [-6.725, 18.884, 24.284], [-4.885, 17.792, 21.63], [-8.562, 19.956, 22.943], [-8.57, 22.094, 24.24], [-6.722, 20.999, 21.593], [0.016, -0.008, 18.334], [-1.862, 6.408, 18.343], [-2.744, 2.696, 18.3], [-3.637, -1.052, 18.322], [-4.62, -4.785, 18.351], [-4.62, 9.058, 18.33], [-5.565, 5.342, 18.287], [-6.43, 1.574, 18.271], [-7.346, -2.142, 18.355], [-8.294, -5.845, 18.374], [-9.239, 4.215, 18.318], [-10.139, 0.494, 18.323], [-10.751, 2.62, 16.981], [-8.911, -3.722, 17.037], [-0.587, 2.128, 17.009], [-1.511, -1.586, 16.968], [-6.164, 7.479, 16.987], [-2.483, 8.507, 16.978], [-3.391, 4.816, 16.997], [-4.262, 1.069, 16.988], [-5.201, -2.648, 17.016], [-6.151, -6.388, 17.03], [-7.08, 3.714, 16.992], [-7.987, -0.033, 17.0], [-2.124, 0.547, 15.441], [-4.02, 6.921, 15.439], [-4.915, 3.197, 15.457], [-5.821, -0.527, 15.465], [-6.755, -4.251, 15.498], [-3.073, -3.168, 15.44], [-7.69, 5.852, 15.466], [-8.592, 2.101, 15.45], [-9.529, -1.613, 15.463], [-1.23, 4.26, 15.48], [-7.661, -7.99, 15.466], [-12.279, 1.052, 15.416], [0.018, 0.005, 14.102], [-1.857, 6.373, 14.123], [-2.76, 2.676, 14.114], [-3.678, -1.04, 14.107], [-4.618, -4.78, 14.133], [-4.62, 9.042, 14.092], [-5.548, 5.316, 14.106], [-6.438, 1.592, 14.106], [-7.365, -2.131, 14.141], [-8.285, -5.848, 14.151], [-9.204, 4.24, 14.118], [-10.122, 0.509, 14.102], [-10.746, 2.659, 11.327], [-8.904, -3.723, 11.327], [-0.614, 2.127, 11.327], [-1.535, -1.595, 11.327], [-6.141, 7.445, 11.327], [-2.456, 8.509, 11.327], [-3.377, 4.786, 11.327], [-4.298, 1.064, 11.327], [-5.22, -2.659, 11.327], [-6.141, -6.382, 11.327], [-7.062, 3.723, 11.327], [-7.983, 0.0, 11.327], [-8.597, 2.127, 9.987], [-6.755, -4.254, 9.987], [-11.36, 4.786, 9.987], [-3.07, 10.636, 9.987], [-3.992, 6.913, 9.987], [-9.518, -1.595, 9.987], [-1.228, 4.254, 9.987], [-2.149, 0.532, 9.987], [-3.07, -3.191, 9.987], [-7.676, 5.85, 9.987], [-4.913, 3.191, 9.987], [-5.834, -0.532, 9.987], [0.0, 0.0, 8.455], [-1.842, 6.382, 8.455], [-2.763, 2.659, 8.455], [-3.684, -1.064, 8.455], [-4.606, -4.786, 8.455], [-4.606, 9.041, 8.455], [-5.527, 5.318, 8.455], [-6.448, 1.595, 8.455], [-7.369, -2.127, 8.455], [-8.29, -5.85, 8.455], [-9.211, 4.254, 8.455], [-10.132, 0.532, 8.455], [-10.746, 2.659, 7.12], [-8.904, -3.723, 7.12], [-0.614, 2.127, 7.12], [-1.535, -1.595, 7.12], [-6.141, 7.445, 7.12], [-2.456, 8.509, 7.12], [-3.377, 4.786, 7.12], [-4.298, 1.064, 7.12], [-5.22, -2.659, 7.12], [-6.141, -6.382, 7.12], [-7.062, 3.723, 7.12], [-7.983, 0.0, 7.12]]}}, {"contact_thickness": "2 layers", "contact_strains": [0.0135, 0.0135], "area_A2": 223.37, "weight": 0.703, "values": {"electron_barrier_eV": 0.908, "hole_barrier_eV": 0.833, "work_function_of_slab_underside_eV": 4.819, "vacuum_level_change_on_adding_sheet_eV": 0.209, "rigid_work_of_separation_J_per_m2": 0.343, "spacing_between_outer_planes_A": 3.268}, "largest_force_eV_per_A": 0.006, "structure_from_learned_potential": {"cell_A": [[-1.842, -15.954, 0.0], [12.896, -9.572, 0.0], [0.0, 0.0, 30.549]], "symbols": ["Pt", "Se", "Se", "Pt", "Se", "Se", "Pt", "Se", "Se", "Pt", "Se", "Se", "Pt", "Se", "Se", "Pt", "Se", "Se", "Pt", "Se", "Se", "Pt", "Se", "Se", "Pt", "Se", "Se", "Pt", "Se", "Se", "Pt", "Se", "Se", "Pt", "Se", "Se", "Pt", "Se", "Se", "Pt", "Se", "Se", "Pt", "Se", "Se", "Pt", "Se", "Se", "Pt", "Se", "Se", "Pt", "Se", "Se", "Pt", "Se", "Se", "Te", "Te", "Te", "Te", "Te", "Te", "Te", "Te", "Te", "Te", "Te", "Te", "Te", "Te", "Te", "Te", "Pt", "Pt", "Pt", "Pt", "Pt", "Pt", "Pt", "Pt", "Pt", "Pt", "Pt", "Pt", "Pt", "Pt", "Pt", "Pt", "Pt", "Pt", "Pt", "Pt", "Pt", "Pt", "Pt", "Pt", "Pt", "Pt", "Pt", "Pt", "Pt", "Pt", "Pt", "Pt", "Te", "Te", "Te", "Te", "Te", "Te", "Te", "Te", "Te", "Te", "Te", "Te", "Te", "Te", "Te", "Te", "Te", "Te", "Te", "Te", "Te", "Te", "Te", "Te", "Te", "Te", "Te", "Te", "Te", "Te", "Te", "Te", "Pt", "Pt", "Pt", "Pt", "Pt", "Pt", "Pt", "Pt", "Pt", "Pt", "Pt", "Pt", "Pt", "Pt", "Pt", "Pt", "Pt", "Pt", "Pt", "Pt", "Pt", "Pt", "Pt", "Pt", "Pt", "Pt", "Pt", "Pt", "Pt", "Pt", "Pt", "Pt", "Te", "Te", "Te", "Te", "Te", "Te", "Te", "Te", "Te", "Te", "Te", "Te", "Te", "Te", "Te", "Te"], "positions_A": [[14.736, -36.768, 22.208], [14.747, -34.642, 23.548], [16.578, -35.716, 20.878], [12.902, -33.569, 22.217], [12.891, -31.433, 23.547], [14.76, -32.529, 20.892], [11.052, -30.376, 22.205], [11.058, -28.252, 23.548], [12.891, -29.326, 20.866], [20.261, -39.967, 22.206], [20.254, -37.845, 23.548], [22.085, -38.894, 20.882], [18.428, -36.769, 22.201], [18.442, -34.645, 23.549], [20.27, -35.677, 20.896], [16.593, -33.587, 22.21], [16.568, -31.462, 23.55], [18.423, -32.512, 20.866], [14.737, -30.389, 22.201], [14.748, -28.267, 23.544], [16.57, -29.311, 20.882], [12.907, -27.202, 22.206], [12.907, -25.077, 23.549], [14.746, -26.122, 20.873], [11.06, -24.01, 22.209], [11.043, -21.882, 23.545], [12.898, -22.948, 20.873], [22.101, -36.769, 22.217], [22.108, -34.634, 23.548], [23.951, -35.723, 20.908], [20.272, -33.562, 22.21], [20.263, -31.429, 23.549], [22.124, -32.51, 20.88], [18.411, -30.388, 22.209], [18.421, -28.262, 23.548], [20.242, -29.333, 20.891], [16.585, -27.189, 22.21], [16.586, -25.055, 23.549], [18.44, -26.124, 20.911], [14.741, -24.003, 22.207], [14.729, -21.878, 23.549], [16.574, -22.938, 20.874], [12.887, -20.817, 22.208], [12.902, -18.688, 23.548], [14.724, -19.743, 20.911], [11.067, -17.622, 22.205], [11.056, -15.493, 23.549], [12.91, -16.54, 20.882], [22.11, -30.382, 22.2], [22.128, -28.262, 23.547], [23.95, -29.311, 20.868], [20.274, -27.203, 22.217], [20.262, -25.071, 23.549], [22.118, -26.149, 20.879], [18.428, -23.994, 22.208], [18.427, -21.866, 23.544], [20.274, -22.943, 20.867], [8.312, -19.136, 17.65], [5.044, -16.76, 17.602], [1.84, -14.363, 17.678], [-1.391, -11.972, 17.672], [8.741, -15.141, 17.661], [5.526, -12.759, 17.674], [2.317, -10.381, 17.602], [-0.939, -7.995, 17.657], [9.206, -11.198, 17.644], [5.987, -8.764, 17.662], [2.738, -6.367, 17.65], [-0.443, -3.993, 17.658], [9.654, -7.184, 17.658], [6.457, -4.8, 17.656], [3.224, -2.403, 17.672], [-0.002, 0.021, 17.608], [6.918, -21.0, 16.451], [3.67, -18.642, 16.438], [0.475, -16.227, 16.451], [10.111, -23.38, 16.436], [7.372, -17.012, 16.45], [4.134, -14.607, 16.447], [0.907, -12.25, 16.45], [10.6, -19.428, 16.43], [7.81, -13.038, 16.43], [4.631, -10.636, 16.438], [1.367, -8.242, 16.449], [11.05, -15.424, 16.463], [8.287, -9.056, 16.453], [5.05, -6.646, 16.453], [1.844, -4.243, 16.427], [11.518, -11.444, 16.449], [9.671, -17.283, 14.983], [6.436, -14.894, 14.967], [3.218, -12.49, 14.978], [0.002, -10.11, 14.969], [10.128, -13.299, 14.982], [6.911, -10.903, 14.959], [3.678, -8.509, 14.978], [0.452, -6.114, 14.98], [10.589, -9.309, 14.977], [7.364, -6.914, 14.997], [4.139, -4.528, 14.958], [0.919, -2.12, 14.967], [9.203, -21.268, 14.956], [5.984, -18.877, 14.977], [2.766, -16.489, 14.981], [-0.47, -14.098, 14.981], [8.284, -19.135, 13.756], [5.062, -16.756, 13.753], [1.839, -14.359, 13.769], [-1.382, -11.97, 13.756], [8.747, -15.159, 13.764], [5.519, -12.763, 13.756], [2.302, -10.368, 13.753], [-0.923, -7.978, 13.763], [9.216, -11.171, 13.756], [5.984, -8.768, 13.764], [2.752, -6.388, 13.756], [-0.466, -3.986, 13.762], [9.661, -7.183, 13.762], [6.451, -4.79, 13.763], [3.224, -2.39, 13.756], [-0.007, 0.002, 13.754], [6.908, -21.006, 10.898], [3.684, -18.613, 10.898], [0.461, -16.22, 10.898], [10.132, -23.399, 10.898], [7.369, -17.018, 10.898], [4.145, -14.625, 10.898], [0.921, -12.232, 10.898], [10.593, -19.411, 10.898], [7.829, -13.029, 10.898], [4.606, -10.636, 10.898], [1.382, -8.243, 10.898], [11.053, -15.422, 10.898], [8.29, -9.041, 10.898], [5.066, -6.648, 10.898], [1.842, -4.254, 10.898], [11.514, -11.434, 10.898], [7.369, -6.913, 9.673], [4.145, -4.52, 9.673], [0.921, -2.127, 9.673], [10.593, -9.307, 9.673], [5.987, -18.879, 9.673], [2.763, -16.486, 9.673], [-0.461, -14.093, 9.673], [9.211, -21.272, 9.673], [6.448, -14.89, 9.673], [3.224, -12.497, 9.673], [0.0, -10.104, 9.673], [9.672, -17.284, 9.673], [6.908, -10.902, 9.673], [3.684, -8.509, 9.673], [0.461, -6.116, 9.673], [10.132, -13.295, 9.673], [8.29, -19.145, 8.195], [5.066, -16.752, 8.195], [1.842, -14.359, 8.195], [-1.382, -11.966, 8.195], [8.751, -15.156, 8.195], [5.527, -12.763, 8.195], [2.303, -10.37, 8.195], [-0.921, -7.977, 8.195], [9.211, -11.168, 8.195], [5.987, -8.775, 8.195], [2.763, -6.382, 8.195], [-0.461, -3.988, 8.195], [9.672, -7.179, 8.195], [6.448, -4.786, 8.195], [3.224, -2.393, 8.195], [0.0, 0.0, 8.195], [6.908, -21.006, 7.0], [3.684, -18.613, 7.0], [0.461, -16.22, 7.0], [10.132, -23.399, 7.0], [7.369, -17.018, 7.0], [4.145, -14.625, 7.0], [0.921, -12.232, 7.0], [10.593, -19.411, 7.0], [7.829, -13.029, 7.0], [4.606, -10.636, 7.0], [1.382, -8.243, 7.0], [11.053, -15.422, 7.0], [8.29, -9.041, 7.0], [5.066, -6.648, 7.0], [1.842, -4.254, 7.0], [11.514, -11.434, 7.0]]}, "structure_after_dft": {"cell_A": [[-1.842, -15.954, 0.0], [12.896, -9.572, 0.0], [0.0, 0.0, 30.549]], "symbols": ["Pt", "Se", "Se", "Pt", "Se", "Se", "Pt", "Se", "Se", "Pt", "Se", "Se", "Pt", "Se", "Se", "Pt", "Se", "Se", "Pt", "Se", "Se", "Pt", "Se", "Se", "Pt", "Se", "Se", "Pt", "Se", "Se", "Pt", "Se", "Se", "Pt", "Se", "Se", "Pt", "Se", "Se", "Pt", "Se", "Se", "Pt", "Se", "Se", "Pt", "Se", "Se", "Pt", "Se", "Se", "Pt", "Se", "Se", "Pt", "Se", "Se", "Te", "Te", "Te", "Te", "Te", "Te", "Te", "Te", "Te", "Te", "Te", "Te", "Te", "Te", "Te", "Te", "Pt", "Pt", "Pt", "Pt", "Pt", "Pt", "Pt", "Pt", "Pt", "Pt", "Pt", "Pt", "Pt", "Pt", "Pt", "Pt", "Pt", "Pt", "Pt", "Pt", "Pt", "Pt", "Pt", "Pt", "Pt", "Pt", "Pt", "Pt", "Pt", "Pt", "Pt", "Pt", "Te", "Te", "Te", "Te", "Te", "Te", "Te", "Te", "Te", "Te", "Te", "Te", "Te", "Te", "Te", "Te", "Te", "Te", "Te", "Te", "Te", "Te", "Te", "Te", "Te", "Te", "Te", "Te", "Te", "Te", "Te", "Te", "Pt", "Pt", "Pt", "Pt", "Pt", "Pt", "Pt", "Pt", "Pt", "Pt", "Pt", "Pt", "Pt", "Pt", "Pt", "Pt", "Pt", "Pt", "Pt", "Pt", "Pt", "Pt", "Pt", "Pt", "Pt", "Pt", "Pt", "Pt", "Pt", "Pt", "Pt", "Pt", "Te", "Te", "Te", "Te", "Te", "Te", "Te", "Te", "Te", "Te", "Te", "Te", "Te", "Te", "Te", "Te"], "positions_A": [[14.733, -36.771, 22.157], [14.743, -34.647, 23.49], [16.576, -35.712, 20.827], [12.9, -33.572, 22.167], [12.892, -31.436, 23.483], [14.756, -32.534, 20.839], [11.049, -30.378, 22.158], [11.055, -28.251, 23.487], [12.888, -29.327, 20.816], [20.258, -39.968, 22.16], [20.251, -37.843, 23.484], [22.086, -38.897, 20.835], [18.425, -36.77, 22.144], [18.442, -34.65, 23.489], [20.272, -35.68, 20.842], [16.589, -33.589, 22.164], [16.563, -31.464, 23.49], [18.422, -32.513, 20.827], [14.735, -30.39, 22.146], [14.747, -28.27, 23.478], [16.575, -29.315, 20.832], [12.904, -27.205, 22.155], [12.904, -25.082, 23.491], [14.747, -26.122, 20.826], [11.058, -24.012, 22.159], [11.04, -21.885, 23.477], [12.898, -22.954, 20.825], [22.098, -36.77, 22.167], [22.108, -34.637, 23.49], [23.949, -35.723, 20.855], [20.27, -33.564, 22.164], [20.263, -31.428, 23.489], [22.118, -32.516, 20.829], [18.408, -30.389, 22.165], [18.417, -28.261, 23.492], [20.24, -29.331, 20.839], [16.581, -27.19, 22.161], [16.587, -25.056, 23.491], [18.437, -26.128, 20.858], [14.738, -24.005, 22.162], [14.725, -21.877, 23.491], [16.569, -22.94, 20.824], [12.884, -20.818, 22.157], [12.903, -18.691, 23.489], [14.723, -19.745, 20.857], [11.064, -17.623, 22.159], [11.054, -15.495, 23.494], [12.906, -16.543, 20.836], [22.107, -30.384, 22.144], [22.125, -28.267, 23.484], [23.952, -29.312, 20.818], [20.27, -27.205, 22.168], [20.257, -25.075, 23.489], [22.116, -26.149, 20.834], [18.426, -23.996, 22.155], [18.426, -21.866, 23.475], [20.272, -22.949, 20.816], [8.317, -19.133, 17.558], [5.041, -16.761, 17.512], [1.84, -14.361, 17.602], [-1.39, -11.969, 17.59], [8.744, -15.138, 17.584], [5.529, -12.757, 17.592], [2.323, -10.382, 17.511], [-0.941, -7.995, 17.577], [9.205, -11.202, 17.549], [5.992, -8.759, 17.581], [2.737, -6.361, 17.558], [-0.439, -3.994, 17.579], [9.649, -7.181, 17.576], [6.46, -4.805, 17.574], [3.223, -2.403, 17.59], [-0.001, 0.027, 17.519], [6.918, -20.996, 16.374], [3.672, -18.645, 16.365], [0.478, -16.224, 16.379], [10.108, -23.377, 16.361], [7.373, -17.009, 16.379], [4.134, -14.604, 16.376], [0.908, -12.248, 16.379], [10.604, -19.426, 16.347], [7.809, -13.041, 16.348], [4.637, -10.631, 16.362], [1.368, -8.241, 16.379], [11.051, -15.422, 16.392], [8.29, -9.054, 16.377], [5.05, -6.647, 16.377], [1.843, -4.238, 16.344], [11.52, -11.442, 16.378], [9.673, -17.283, 14.933], [6.434, -14.9, 14.915], [3.218, -12.486, 14.929], [0.01, -10.111, 14.917], [10.131, -13.298, 14.932], [6.917, -10.902, 14.906], [3.677, -8.512, 14.926], [0.454, -6.115, 14.929], [10.594, -9.311, 14.925], [7.367, -6.914, 14.944], [4.141, -4.531, 14.906], [0.919, -2.115, 14.915], [9.203, -21.266, 14.903], [5.986, -18.874, 14.925], [2.772, -16.489, 14.932], [-0.47, -14.102, 14.932], [8.285, -19.136, 13.696], [5.06, -16.758, 13.684], [1.84, -14.36, 13.717], [-1.378, -11.97, 13.703], [8.75, -15.157, 13.708], [5.52, -12.766, 13.703], [2.306, -10.371, 13.684], [-0.925, -7.978, 13.706], [9.219, -11.172, 13.694], [5.984, -8.767, 13.707], [2.755, -6.389, 13.696], [-0.463, -3.99, 13.706], [9.662, -7.186, 13.704], [6.455, -4.791, 13.704], [3.224, -2.389, 13.704], [-0.004, 0.005, 13.686], [6.908, -21.006, 10.995], [3.684, -18.613, 10.995], [0.461, -16.22, 10.995], [10.132, -23.399, 10.995], [7.369, -17.018, 10.995], [4.145, -14.625, 10.995], [0.921, -12.232, 10.995], [10.593, -19.411, 10.995], [7.829, -13.029, 10.995], [4.606, -10.636, 10.995], [1.382, -8.243, 10.995], [11.053, -15.422, 10.995], [8.29, -9.041, 10.995], [5.066, -6.648, 10.995], [1.842, -4.254, 10.995], [11.514, -11.434, 10.995], [7.369, -6.913, 9.772], [4.145, -4.52, 9.772], [0.921, -2.127, 9.772], [10.593, -9.307, 9.772], [5.987, -18.879, 9.772], [2.763, -16.486, 9.772], [-0.461, -14.093, 9.772], [9.211, -21.272, 9.772], [6.448, -14.89, 9.772], [3.224, -12.497, 9.772], [0.0, -10.104, 9.772], [9.672, -17.284, 9.772], [6.908, -10.902, 9.772], [3.684, -8.509, 9.772], [0.461, -6.116, 9.772], [10.132, -13.295, 9.772], [8.29, -19.145, 8.331], [5.066, -16.752, 8.331], [1.842, -14.359, 8.331], [-1.382, -11.966, 8.331], [8.751, -15.156, 8.331], [5.527, -12.763, 8.331], [2.303, -10.37, 8.331], [-0.921, -7.977, 8.331], [9.211, -11.168, 8.331], [5.987, -8.775, 8.331], [2.763, -6.382, 8.331], [-0.461, -3.988, 8.331], [9.672, -7.179, 8.331], [6.448, -4.786, 8.331], [3.224, -2.393, 8.331], [0.0, 0.0, 8.331], [6.908, -21.006, 7.126], [3.684, -18.613, 7.126], [0.461, -16.22, 7.126], [10.132, -23.399, 7.126], [7.369, -17.018, 7.126], [4.145, -14.625, 7.126], [0.921, -12.232, 7.126], [10.593, -19.411, 7.126], [7.829, -13.029, 7.126], [4.606, -10.636, 7.126], [1.382, -8.243, 7.126], [11.053, -15.422, 7.126], [8.29, -9.041, 7.126], [5.066, -6.648, 7.126], [1.842, -4.254, 7.126], [11.514, -11.434, 7.126]]}}], "run_times": ["starting structure from the learned potential PET-MAD, 2 runs (135 to 185 atoms): 41 to 47 s each on 16 vCPUs (AMD EPYC).", "r²SCAN+rVV10 relaxation in our DFT code, 2 runs (135 to 185 atoms): 1,226 to 2,418 s each on 60 vCPUs (AMD EPYC).", "r²SCAN+rVV10 single point in our DFT code, 2 runs (135 to 185 atoms): 424 to 437 s each on 60 vCPUs (AMD EPYC).", "r²SCAN+rVV10 single points on the whole and its two parts in our DFT code, 2 runs (135 to 185 atoms): 237 to 428 s each on 60 vCPUs (AMD EPYC)."]}